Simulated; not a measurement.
{"series": "surface segregation, as the face changes (dopant: Te; crystal: Si; cover: none)", "what_changes": "the face", "about": "These values are gathered from the members' own records, and the series may have further members that aren't given here. A pair of members is compared in the methods that have both. The methods disagree on it if two put it in opposite orders, each by more than any stated margin, and it's otherwise too close to tell if one is within that margin. Signs are counted likewise. A percentage is null where the mean size is within the margin. Agreement between methods doesn't show that they're right.", "quantities": [{"quantity": "the segregation energy from a deep layer to the lowest site in the outermost layer of the atoms that it replaces, with any cover left in place, in eV", "methods_and_checks": ["Plane-wave PAW DFT on slabs in the DFT code, with no zero-point terms. The structures were relaxed with r²SCAN+rVV10, and any other method is a single point on those. This sort of step missed our check against measurements. Against 6 measured segregation enthalpies on Si(001) and Ge(001), r²SCAN+rVV10 was off by 0.29 eV on average (53% of their mean size), and too low in 4. On the same structures the error was 0.30 eV (53%) in HSE06-D3(BJ), 0.26 eV (47%) in rev-vdW-DF2, 0.28 eV (51%) in RPBE. Of 9 differences over 0.3 eV between those cases, r²SCAN+rVV10 had the right sign in 8, and was off by 0.39 eV (72%) on average. The references are all one laboratory's, from growth that may not have reached equilibrium, and no compound was checked. RPBE has no dispersion term, so can put a state that dispersion binds, as it does a large adsorbed molecule, far too high. The methods' agreement is therefore also counted without it. "], "members": [{"member": "(001)-2×1", "note": "Its own record lists a doubt. On a finer k-mesh, r²SCAN+rVV10 gives -3.34 eV. The program warned of one of its states in HSE06-D3(BJ).", "r²SCAN+rVV10": -3.42, "HSE06-D3(BJ)": -3.53, "rev-vdW-DF2": -3.2, "RPBE": -3.28}, {"member": "(001)-2×1 in a cell of four dimers", "note": "Its own record lists a doubt.", "r²SCAN+rVV10": -3.47, "HSE06-D3(BJ)": -3.54, "rev-vdW-DF2": -3.26, "RPBE": -3.34}, {"member": "(111)-2×2 with adatoms", "note": "Its own record lists a doubt.", "r²SCAN+rVV10": -2.99, "HSE06-D3(BJ)": -2.94, "rev-vdW-DF2": -2.85, "RPBE": -2.93}], "agreement": {"margin": 0.03, "all methods but RPBE": {"on_each_member's_sign": {"agree": 3, "disagree": 0}, "on_each_pair's_order": {"agree": 2, "disagree": 0, "too_close_to_tell": 1}}, "all methods": {"on_each_member's_sign": {"agree": 3, "disagree": 0}, "on_each_pair's_order": {"agree": 2, "disagree": 0, "too_close_to_tell": 1}}, "HSE06-D3(BJ) against r²SCAN+rVV10": {"on_each_member's_sign": {"agree": 3, "disagree": 0}, "on_each_pair's_order": {"agree": 2, "disagree": 0, "too_close_to_tell": 1}, "mean_difference": -0.0433, "mean_absolute_difference_as_percent_of_the_mean_size": 2.3, "mean_absolute_difference_in_changes_between_members_as_percent_of_their_mean_size": 33.3}, "rev-vdW-DF2 against r²SCAN+rVV10": {"on_each_member's_sign": {"agree": 3, "disagree": 0}, "on_each_pair's_order": {"agree": 3, "disagree": 0}, "mean_difference": 0.19, "mean_absolute_difference_as_percent_of_the_mean_size": 5.8, "mean_absolute_difference_in_changes_between_members_as_percent_of_their_mean_size": 16.7}, "RPBE against r²SCAN+rVV10": {"on_each_member's_sign": {"agree": 3, "disagree": 0}, "on_each_pair's_order": {"agree": 3, "disagree": 0}, "mean_difference": 0.11, "mean_absolute_difference_as_percent_of_the_mean_size": 3.3, "mean_absolute_difference_in_changes_between_members_as_percent_of_their_mean_size": 16.7}}}, {"quantity": "the segregation energy from a deep layer to the lowest site in the second outermost layer of the atoms that it replaces, with any cover left in place, in eV", "methods_and_checks": ["Plane-wave PAW DFT on slabs in the DFT code, with no zero-point terms. The structures were relaxed with r²SCAN+rVV10, and any other method is a single point on those. This sort of step missed our check against measurements. Against 6 measured segregation enthalpies on Si(001) and Ge(001), r²SCAN+rVV10 was off by 0.29 eV on average (53% of their mean size), and too low in 4. On the same structures the error was 0.30 eV (53%) in HSE06-D3(BJ), 0.26 eV (47%) in rev-vdW-DF2, 0.28 eV (51%) in RPBE. Of 9 differences over 0.3 eV between those cases, r²SCAN+rVV10 had the right sign in 8, and was off by 0.39 eV (72%) on average. The references are all one laboratory's, from growth that may not have reached equilibrium, and no compound was checked. RPBE has no dispersion term, so can put a state that dispersion binds, as it does a large adsorbed molecule, far too high. The methods' agreement is therefore also counted without it. "], "members": [{"member": "(001)-2×1", "note": "Its own record lists a doubt. On a finer k-mesh, r²SCAN+rVV10 gives -1.33 eV. The program warned of one of its states in HSE06-D3(BJ).", "r²SCAN+rVV10": -1.41, "HSE06-D3(BJ)": -1.55, "rev-vdW-DF2": -1.17, "RPBE": -1.23}, {"member": "(001)-2×1 in a cell of four dimers", "note": "Its own record lists a doubt.", "r²SCAN+rVV10": -1.46, "HSE06-D3(BJ)": -1.57, "rev-vdW-DF2": -1.24, "RPBE": -1.3}, {"member": "(111)-2×2 with adatoms", "note": "Its own record lists a doubt. The program warned of one of its states in HSE06-D3(BJ).", "r²SCAN+rVV10": -2.49, "HSE06-D3(BJ)": -2.35, "rev-vdW-DF2": -2.23, "RPBE": -2.34}], "agreement": {"margin": 0.03, "all methods but RPBE": {"on_each_member's_sign": {"agree": 3, "disagree": 0}, "on_each_pair's_order": {"agree": 2, "disagree": 0, "too_close_to_tell": 1}}, "all methods": {"on_each_member's_sign": {"agree": 3, "disagree": 0}, "on_each_pair's_order": {"agree": 2, "disagree": 0, "too_close_to_tell": 1}}, "HSE06-D3(BJ) against r²SCAN+rVV10": {"on_each_member's_sign": {"agree": 3, "disagree": 0}, "on_each_pair's_order": {"agree": 2, "disagree": 0, "too_close_to_tell": 1}, "mean_difference": -0.0367, "mean_absolute_difference_as_percent_of_the_mean_size": 7.3, "mean_absolute_difference_in_changes_between_members_as_percent_of_their_mean_size": 25.9}, "rev-vdW-DF2 against r²SCAN+rVV10": {"on_each_member's_sign": {"agree": 3, "disagree": 0}, "on_each_pair's_order": {"agree": 3, "disagree": 0}, "mean_difference": 0.24, "mean_absolute_difference_as_percent_of_the_mean_size": 13.4, "mean_absolute_difference_in_changes_between_members_as_percent_of_their_mean_size": 3.7}, "RPBE against r²SCAN+rVV10": {"on_each_member's_sign": {"agree": 3, "disagree": 0}, "on_each_pair's_order": {"agree": 3, "disagree": 0}, "mean_difference": 0.163, "mean_absolute_difference_as_percent_of_the_mean_size": 9.1, "mean_absolute_difference_in_changes_between_members_as_percent_of_their_mean_size": 2.8}}}]}